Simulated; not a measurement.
{"formula": "Cs2RbGe2Br7", "space_group": "C2/m", "property": "point defect", "of": {"defect": "Ge vacancy"}, "method": {"name": "HSE06 supercell at one k-point, with the atoms held where r²SCAN+rVV10 left them after a search in PBEsol, and corrected for its size", "program": "VASP 6.6.1, with our DFT code for the band gap and the permittivities, and pydefect 0.10.1 for the correction", "known_error": "This sort of defect wasn't checked systematically, but donors' levels deeper than 0.1 eV were 0.3 eV from measured ones on average, and anion vacancies' 0.5 eV; it binds localised holes less deeply than our study in r²SCAN, by up to 2 eV in the widest gaps."}, "notes": ["Charges from +2 to −2 were calculated, in a supercell of 48 atoms whose images lie 11.0 Å apart. There, at one mean-value k-point, away from Γ, VASP relaxed 33 defect structures with PBEsol, and then, with r²SCAN+rVV10, the best at each charge that the defect held. A relaxation stops, often at its first step in the second functional, once it is predicted to gain under 4 meV more in the first or 8 meV in the second, and that gain is counted. One that runs out of steps may have up to 50 meV left. The size correction (after Kumagai and Oba) uses a static permittivity of 19 to 29 by axis.", "At a charge of 0 or above, the vacancy's holes can bond the anions around it in many ways. So further starting structures brought those anions together, or moved one towards the empty site. The most promising new structures, if any, were also relaxed in r²SCAN+rVV10, and count where it finds them clearly lower. A still lower one isn't ruled out.", "The remaining notes are on the crystal's structure and ground state.", "The gap of a halide in r²SCAN+rVV10 is typically 25 to 35% too narrow, by our tests."], "caution": "Some of these results are doubtful; see the notes after them.", "structure": {"cell": {"a": 7.816, "b": 7.761, "c": 14.751, "beta": 104.49}, "sites": [["Cs", "4i", 0.179, 0, 0.3608], ["Rb", "2a", 0, 0, 0], ["Ge", "4i", 0.388, 0, 0.8049], ["Br", "2b", 0, 0.5, 0], ["Br", "4i", 0.3012, 0, 0.611], ["Br", "8j", 0.1673, 0.2425, 0.8144]], "relaxed_in": "r²SCAN+rVV10", "starting_structure": "a calculated one from the Alexandria database"}, "values": {"host_band_gap_eV": 1.77, "stable_charges": null, "transition_levels": [{"charges": "0/-1", "above_valence_band_eV": null, "below_conduction_band_eV": null}, {"charges": "-1/-2", "above_valence_band_eV": null, "below_conduction_band_eV": null}]}, "ground_state": {"method": "r²SCAN+rVV10", "program": "our DFT code", "energy_above_hull_meV_per_atom": 22, "magnetic_order": "none"}, "notes_on_the_results": {"notes": ["VASP then ran HSE06 on two of the defect's structures and on the perfect cell, with the atoms held. Those are the states that were stable in r²SCAN or might become so, and the hybrid hasn't tested any other charge. The valence-band top is the perfect cell's highest level, moved by r²SCAN's step from its k-point to the true top, and the gap of 1.8 eV is HSE06's by our DFT code.", "As the Fermi level rises through the gap, the defect's charge seems to go from 0 to −1, then −2. (0/−1) isn't settled: at a charge of 0, a further hole may well be held like the one before it, but this method can't show by how much. (−1/−2) isn't settled: at a charge of −1, the study in r²SCAN, with self-interaction taken out, traps its hole, and the hybrid binds it less than that study does, and by under 0.6 eV if at all, on a structure from that study. It isn't known whether the defect can turn positive.", "Counting from the valence-band top, the study from r²SCAN+rVV10's energies, in the same gap, has (0/−1) not settled; (−1/−2) at 0.38 eV. That study's energy at a charge of −1 isn't plain r²SCAN's, whose self-interaction tends to spread a carrier. The trapped hole's energy is taken from its orbital, as calculated in the same structure without that carrier.", "At a charge of −2, its 6 nearest Br (at first 2.58 to 2.94 Å away) move by up to 0.3 Å outwards and 0.1 Å inwards.", "With self-interaction taken out, the study in r²SCAN traps a hole 0.38 eV from the valence-band top, at a charge of −1. Methods can differ by half an eV or more on such a carrier, even on one structure.", "These further numbers aren't settled. A state at a charge of −1 isn't counted, since a carrier is bound less than in r²SCAN with its self-interaction taken out. If it is counted, then by HSE06's own states, at −1 and −2, (−1/−2) lies 0.03 eV inside the valence band."]}, "run_times": {"this_property": ["Our DFT code, r²SCAN single point, 2 runs (12 atoms): 13 s (24 k-points) and 27 s (96 k-points) on 4 vCPUs (Intel Xeon).", "Our DFT code, r²SCAN single point with band energies (12 atoms, 24 k-points, bands at 78 k-points): 15 s on 16 vCPUs (Intel Xeon).", "Our DFT code, r²SCAN single point with band energies, 3 runs (12 atoms): from 19 s (48 k-points, bands at 4 k-points) to 24 s (24 k-points, bands at 30 k-points) on 4 vCPUs (Intel Xeon), summing to 66 s.", "Our DFT code, HSE06 single point (12 atoms, 48 k-points): 2.2 min on 32 vCPUs (Intel Xeon).", "Our DFT code, r²SCAN DFPT Γ-point phonons, permittivity and Born charges with their ground state (12 atoms, 72 k-points, 432-point k-mesh for the density and further k-points of its own for the field's response): 6.2 min on 16 vCPUs (Intel Xeon).", "Our DFT code, r²SCAN DFPT Γ-point phonons with their ground state (12 atoms, 243 k-points): 2.9 min on 16 vCPUs (Intel Xeon).", "pydefect, finite-size charge corrections, 33 runs: 2 to 7 s each on 4 vCPUs, summing to 90 s.", "Its runs, timed or not, include those on the perfect crystal, and the semilocal search for the defect's structures."]}}